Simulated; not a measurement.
{"formula": "HfZr2Pd", "space_group": "P4/mmm", "property": "electric field gradients and quadrupole couplings", "method": {"name": "r²SCAN", "program": "our DFT code", "known_error": "In our tests on 74 crystals, 83 quadrupole couplings of various elements lay typically 10% from the measured ones, and within 25% four times in five, though small ones can be far off."}, "notes": ["The gradients are for atoms at rest. Vzz is the tensor's principal value of largest size. A coupling is the size of eQVzz/h, for the isotope's tabulated quadrupole moment Q (Stone, IAEA, INDC(NDS)-0833, 2021).", "Spin–orbit coupling is left out, which can move the gradients at and beside Hf. In our tests it moved some heavy elements' by next to nothing, and Bi's in Bi₂Se₃ by over half.", "The gradient at Pd is what is left of large parts that cancel. In our repeats of gradients over 0.3 × 10²¹ V/m² that passed our other checks, our DFT code's and VASP's sizes differed by over a quarter at 3 of 36 sites of Pd and 12 of 55 of Pt."], "caution": "Some of these results are doubtful; see the notes after them.", "values": {"sites": {"Hf": {"Vzz_1e21_V_per_m2": 17.4, "asymmetry": 0.0, "Vzz_axis": "along c", "isotope": "177Hf", "quadrupole_coupling_size_MHz": 1419, "highest_NQR_line_MHz": 304}, "Zr": {"Vzz_1e21_V_per_m2": 0.69, "asymmetry": 0.0, "isotope": "91Zr", "quadrupole_coupling_size_MHz": 2.95, "highest_NQR_line_MHz": 0.886}, "Pd": {"Vzz_1e21_V_per_m2": -4.59, "asymmetry": 0.0, "isotope": "105Pd", "quadrupole_coupling_size_MHz": 73.3, "highest_NQR_line_MHz": 22.0}}}, "structure": {"cell": {"a": 3.276, "c": 7.626}, "sites": [["Hf", "1a", 0, 0, 0], ["Zr", "2h", 0.5, 0.5, 0.2716], ["Pd", "1b", 0, 0, 0.5]], "relaxed_in": "r²SCAN", "starting_structure": "a calculated one from the Alexandria database"}, "ground_state": {"method": "r²SCAN", "program": "our DFT code", "energy_above_hull_meV_per_atom": 33, "magnetic_order": "none"}, "notes_on_the_results": {"notes": ["At Zr and Pd, a coarser mesh of k-points may change the gradient by up to a quarter, or by 0.04 × 10²¹ V/m² where it is small."]}, "run_times": {"this_property": ["Our DFT code, r²SCAN single point with electric field gradients (4 atoms, 12,500 k-points): 18 s on 16 vCPUs (AMD EPYC).", "Our DFT code, r²SCAN single point with electric field gradients (4 atoms, 4,732 k-points): 29 s on 4 vCPUs (AMD EPYC).", "Together these used 6.7 vCPU-minutes."]}}